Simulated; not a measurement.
{"formula": "Y4Ru2Zn", "space_group": "R-3m", "property": "Mössbauer parameters", "of": {"nucleus": "99Ru"}, "method": {"name": "r²SCAN", "program": "dft", "known_error": "In our tests its isomer shifts missed 11 measured ones by 0.06 mm/s on average, of a range of 1.9."}, "notes": ["The parameters are for atoms at rest. Velocities are for the γ ray of 89.4 keV. The coupling is eQVzz, for the excited level's tabulated quadrupole moment Q of +231 mb (Stone, IAEA, INDC(NDS)-0833, 2021).", "The isomer shift is against Ru metal, from the density at the nucleus by a straight line that is fitted to the measured shifts of 11 sites. Four of those are complex ions, which we calculated in salts of our own choice. We haven't compared this nucleus's calculated couplings with measured ones."], "values": {"sites": {"Ru": {"isomer_shift_mm_per_s": 0.19, "quadrupole_coupling_mm_per_s": 0.02, "Vzz_1e21_V_per_m2": 0.22, "asymmetry": 0, "Vzz_axis": "along c (towards a neighbouring Y)"}}}, "structure": {"cell": {"a": 4.858, "c": 23.412}, "sites": [["Y", "6c", 0, 0, 0.1288], ["Y", "6c", 0, 0, 0.3799], ["Ru", "6c", 0, 0, 0.2533], ["Zn", "3a", 0, 0, 0]], "relaxed_in": "r²SCAN", "starting_structure": "a calculated one from the Alexandria database"}, "ground_state": {"method": "r²SCAN", "program": "dft", "energy_above_hull_meV_per_atom": 55, "magnetic_order": "none"}, "notes_on_the_results": {"notes": ["By Löwdin's projections, Ru's d orbitals hold 7.66 electrons, and dxy + dx²−y² − (dxz + dyz)/2 − dz² is −0.01, with z along the axis of Vzz. These counts move charge from anions to cations, so they compare only between sites with like neighbours, and to about 0.03 electron. A positive imbalance makes Vzz more positive, but uneven p orbitals, which aren't counted, often outweigh it."]}, "run_times": {"this_property": ["r²SCAN single point with electric field gradients (7 atoms, 2,916 k-points): 14 s on 16 vCPUs (AMD EPYC).", "r²SCAN single point with electric field gradients (7 atoms, 1,323 k-points): 19 s on 4 vCPUs (AMD EPYC).", "r²SCAN single point (7 atoms, 500 k-points): 13 s on 4 vCPUs (AMD EPYC).", "Together these used 5.9 vCPU-minutes."]}}